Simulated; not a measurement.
{"fragment": "SiHF2", "formula": "SiHF2", "face": "MnP-type RhSi(011)", "about": "Part of a network of reactions for the thermal atomic layer deposition of RhSi on itself. The slab was cut from the crystal at rev-vdW-DF2's lattice (a = 5.570, b = 3.107, c = 6.393 Å), and is 7.0 Å thick, with its lowest 50% of atoms held and Si outermost. In rev-vdW-DF2 it had the lowest surface energy of 38 endings of 9 low-index faces that aren't polar, each in its smallest cell, at chemical potentials midway between those of the film's equilibria with its two neighbouring solids. In rev-vdW-DF2's tests of this slab with Cl, CO and an adatom, a finer k-mesh than the energies' moved an energy of adsorption by up to 0.02 eV (1.2%), and more held layers by 0.05 eV (3.8%), where the percentages are of those energies' mean size. The film is taken to be this form of the crystal, though it may grow in another, or be amorphous.", "method": "Plane-wave PAW DFT. rev-vdW-DF2 made the structures and vibrations, from starts that learned potentials proposed, and r²SCAN+rVV10, optB88-vdW and RPBE are single points on those structures. optB88-vdW is close kin to rev-vdW-DF2, so their agreement shows little, and RPBE has no dispersion, so it binds large fragments too weakly. A star marks what is adsorbed. Each fragment is alone in its cell on a clean face, where a film that grows is crowded and rough. Energies are electronic, with no zero-point energy unless they say so. The slab is Rh48Si48, with its lowest 48 atoms held, in a cell of 1.58 nm² by 22.5 Å, with a dipole correction. Its k-mesh is 2×2 shifted for structures and 2×2 shifted for energies, which are extrapolated from a Gaussian smearing of 0.2 eV. Each energy had a search for lower electronic states. rev-vdW-DF2's also tested for a magnet, and the other methods have spin only where it found one. Free molecules and solids were relaxed in rev-vdW-DF2 too, in cells and meshes of their own, and each method has one cutoff for them and the slab. Atoms count as bonded within 1.22 times the sum of their covalent radii plus 0.1 Å, and hollows of different stacking aren't told apart. Wavenumbers are with the slab held still, so by the reduced mass the stretch of a bond to one of its atoms is too low, by up to about half where that atom is much the lighter.", "search": "The learned potential PET-MAD relaxed 112 starts, which were made by docking it at random sites. It then tried 64 changes to the lowest. Another learned potential relaxed 144 more starts. DFT relaxed 5 of the proposed structures.", "known_errors": ["Against 9 binding energies of H, O and small molecules on Ru, Rh and Ir, derived from measurements, the mean absolute error was 0.33 eV (29% of the mean size) in rev-vdW-DF2, 0.49 (43%) in r²SCAN+rVV10, 0.33 (29%) in optB88-vdW and 0.29 (25%) in RPBE. In rev-vdW-DF2, all of them were too strong. RPBE's error is mostly that of NH₃ and two alkanes, which it binds too weakly or not at all. In rev-vdW-DF2, 7 differences between them of over 0.2 eV (0.61 on average) were 25% off, and 100% had the right sign. So rev-vdW-DF2 missed our pass mark (0.2 eV and 25%, with differences under 50% off and 85% right in sign). Trends between faces are barely tested. No measured case had a halogen, a precursor or a large ligand, or was on Mo or a compound.", "A random 75 early fragments were searched again, about three times as hard and from another seed. In rev-vdW-DF2 that found a state over 0.1 eV lower (3% of a mean formation energy) in 6 of them, by at most 0.8 eV. The larger ones among them had had about 50 to 65 starts on PET-MAD, where later ones have 112."], "first_starts_that_became_something_else_on_PET-MAD": {"SiHF* + F*": 10, "SiF2* + H*": 3}, "formation_energy_eV": {"reaction": "2 HF(g) + SiH4(g) → SiHF2* + 2.5 H2(g)", "rev-vdW-DF2": -3.65, "r²SCAN+rVV10": -3.94, "optB88-vdW": -3.69, "RPBE": -2.82, "range": "1.12 eV, 32% of their mean size (0.29 eV without RPBE)", "signs": "agree"}, "in_rev-vdW-DF2": {"bonded": "Si to 2 Rh; H to 1 Rh", "bonds_to_the_slab_Å": {"Si2–Rh(s)": [2.32, 2.42], "H3–Rh(s)": [1.78]}, "own_bonds_Å": {"F1–Si2": 1.62, "Si2–H3": 1.67, "Si2–F4": 1.61}, "bader_charge_e": 0.18, "bader_charges_e": {"F1": -0.86, "Si2": 2.36, "H3": -0.46, "F4": -0.86}, "work_function_eV": {"clean": 4.84, "with_it": 5.06}, "d_band_centre_of_the_bonded_atoms_when_clean_eV": -2.06, "largest_move_of_a_slab_atom_Å": 0.32, "wavenumbers_cm-1": "46 105 117 187 193 309 351 582 793 848 1146 1454", "poses_and_their_eV_above_it_on_the_structures_mesh": [["Si to 2 Rh; H to 1 Rh", 0.0], ["Si to 2 Rh", 0.26], ["Si to 1 Rh and 1 Si; H to 1 Si", 0.29], ["Si to 1 Rh", 0.31], ["Si to 2 Rh and 1 Si; H to 1 Rh", 0.35]], "structure_Å": "F1 0.00 0.00 2.43; Si2 1.17 0.58 1.46; H3 2.13 -0.79 1.51; F4 1.95 1.61 2.41; Rh(s) 0.43 1.32 -0.61; Rh(s) 2.47 -0.57 -0.22"}, "run_times": ["a search for a fragment's poses with the learned potential PET-MAD (100 atoms): 439 s on 16 vCPUs (AMD EPYC).", "relaxations with a learned potential, and not DFT (100 atoms): 21 s on one shared H100.", "rev-vdW-DF2 relaxation of a slab, 6 runs (96 to 100 atoms): 34 to 279 s each on 16 vCPUs (AMD EPYC, Intel Xeon).", "rev-vdW-DF2 single point on a slab, with a search for lower electronic states, 3 runs (96 to 100 atoms): 20 to 476 s each on 16 vCPUs (AMD EPYC, Intel Xeon).", "r²SCAN+rVV10 single point on a slab, with a search for lower electronic states, 2 runs (96 to 100 atoms): 98 to 206 s each on 16 vCPUs (AMD EPYC, Intel Xeon).", "optB88-vdW single point on a slab, with a search for lower electronic states, 2 runs (96 to 100 atoms): 34 to 130 s each on 16 vCPUs (AMD EPYC, Intel Xeon).", "RPBE single point on a slab, with a search for lower electronic states, 2 runs (96 to 100 atoms): 19 to 29 s each on 16 vCPUs (AMD EPYC).", "rev-vdW-DF2 force constants of an adsorbate by finite differences in the DFT code (100 atoms): 353 s on 16 vCPUs (AMD EPYC)."]}